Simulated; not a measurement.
{"formula": "AuV2S4", "space_group": "Imm2", "property": "surface energy and band edges", "of": {"face": "(0 3 1)", "terminations": ["S, with S at 0.30 Å and V at 0.45 Å beneath it as cut", "V, with S at 0.16 Å and Au at 0.31 Å beneath it as cut"]}, "method": {"name": "r²SCAN on a slab", "program": "dft", "known_error": "Magnets with a gap are untested, and on ten faces of other crystals ionisation energies were on average 0.8 eV too low in r²SCAN and 0.4 eV off in HSE06, and up to 1.7 and 1.1 too low."}, "notes": ["The slab was started in the crystal's magnetic order, and no other was tried at the face.", "The band edges given are the crystal's own.", "The surface stress is rough: in our test on one face of a metal, it went from 0.8 to 1.9 N/m with the mesh and the thickness.", "The moments are sizes, for each element's outermost atoms, however deep those lie. Each is within a sphere whose radius is about 0.4 of its atom's shortest bond, so a change in that bond at the face changes the value by that alone.", "The slab's two sides differ, so its energy and stress are their means, and any pair of numbers is in the order of the terminations.", "The slab's atoms weren't shaken in DFT, so any distortion that orders the orbitals at the face may have been missed. In our tests with a U on six faces whose ions have a choice of orbitals, shaking lowered two surface energies, by 12 and 23%.", "The slab is bare and stoichiometric. A learned potential (PET-OMat) chose its cut and starting positions, from which r²SCAN relaxed it, with its middle held. A reconstruction may have been missed.", "The values leave out spin–orbit coupling.", "The remaining notes are on the crystal's structure and ground state.", "r²SCAN can choose the wrong magnetic order, or give one to a crystal that really has none."], "caution": "Some of these results are doubtful; see the notes after them.", "structure": {"cell": {"a": 3.229, "b": 14.921, "c": 5.631}, "sites": [["Au", "2a", 0, 0, 0], ["V", "4d", 0, 0.2499, 0.3329], ["S", "4d", 0, 0.1535, 1.0008], ["S", "4d", 0, 0.3463, 1.0007]], "relaxed_in": "r²SCAN", "starting_structure": "a calculated one, made by putting other elements into a structure from the Materials Project or the Crystallography Open Database and relaxing it with the learned potential PET-OMat", "slab": {"atoms": 140, "thickness_A": 18.6, "surface_cell": {"a": 3.23, "b": 45.08, "gamma": 90.0}}}, "values": {"mean_surface_energy_J_per_m2": 0.79, "ionisation_energy_eV": [5.84, 5.36], "electron_affinity_eV": [5.55, 5.06], "work_function_eV": [5.7, 5.22], "mean_tensile_surface_stress_averaged_over_directions_N_per_m": 1.0, "outer_atoms_move_out_from_slab_middle_A": [{"S": -0.22}, {"V": -0.37}], "moment_within_spheres_of_topmost_atoms_μB": [{"V": 0.68}, {"V": {"least": 1.29, "greatest": 1.76}}], "their_moment_within_spheres_in_the_crystal_μB": [{"V": 0.88}, {"V": 0.88}]}, "ground_state": {"method": "r²SCAN", "program": "dft", "energy_above_hull_meV_per_atom": 27, "magnetic_order": "antiferromagnetic"}, "notes_on_the_results": {"notes": ["Relaxing moves Au atoms by up to 1.2 Å, so the values are of a face that has rearranged, and may no longer end as it was cut.", "The slab has next to no gap. That may be because its faces have states of their own or charge passes between them, but also because its d or f electrons have filled other orbitals than in the crystal, so all its values are doubtful.", "A calculation of the band edges in HSE06 failed.", "The cut breaks 8.2 V–S (2.35 to 2.37 Å) and 2.7 Au–S (2.29 Å) bonds per nm², besides 5.5 V–V (3.21 to 3.28 Å) contacts, for the two new faces together.", "Another cut of this face gives 0.84 J/m², as the mean of its two sides.", "The remaining notes are on the crystal's structure and ground state.", "In its magnetic order, a distortion shifts atoms by up to 0.02 Å, which is averaged out in the structure that is given.", "The ground state's band edges weren't searched for again with spin–orbit coupling, so its gap with that may be too wide.", "Calculated moments can open a gap as narrow as this crystal's in one that is really a metal, as r²SCAN's do in TaSe₂, though a real gap may also be wider."]}, "run_times": {"this_property": ["The learned potential PET-OMat, first guess at the structure, which DFT may not use (28 atoms): 11 s on 4 vCPUs (AMD EPYC).", "The learned potential PET-OMat, screening and relaxations of candidate slabs, 5 runs: from 50 s (at most 96 atoms, 1 face) to 4.6 min (at most 200 atoms, 9 faces) on 16 vCPUs, summing to 13 min.", "r²SCAN single point, 26 runs (spin-polarised): from 39 s (28 atoms, 27 k-points, cell with vacuum) to 31 min (84 atoms, 34 k-points, cell with vacuum) on 16 vCPUs (Intel Xeon), summing to 3.6 h.", "r²SCAN single point (28 atoms, 10 k-points, spin-polarised, cell with vacuum): 3.2 min on 4 vCPUs (Intel Xeon).", "r²SCAN single point, 4 runs (140 atoms, 34 k-points, spin-polarised, cell with vacuum): 25 to 34 min each on 32 vCPUs (Intel Xeon), summing to 1.9 h.", "r²SCAN relaxation in a fixed cell, 13 runs (spin-polarised, cell with vacuum): from 51 s (28 atoms, 14 k-points, 5 steps) to 26 min (84 atoms, 12 k-points, 7 steps) on 16 vCPUs (Intel Xeon), summing to 2.0 h.", "r²SCAN relaxation in a fixed cell, 3 runs (spin-polarised, cell with vacuum): from 9.4 min (140 atoms, 12 k-points, 5 steps) to 22 min (84 atoms, 24 k-points, 11 steps) on 32 vCPUs (Intel Xeon), summing to 52 min.", "r²SCAN single point with band energies, 4 runs (spin-polarised): from 28 s (28 atoms, 24 k-points, bands at 1 k-point) to 10 min (56 atoms, 85 k-points, bands at 23 k-points, cell with vacuum) on 16 vCPUs (Intel Xeon), summing to 16 min.", "r²SCAN single point with band energies (140 atoms, 34 k-points, bands at 16 k-points, spin-polarised, cell with vacuum): 30 min on 32 vCPUs (Intel Xeon).", "HSE06 single point with band energies, 2 runs (28 atoms, 24 k-points, bands at 6 k-points, spin-polarised): 3.3 to 4.3 min each on 32 vCPUs (Intel Xeon).", "PBEsol+U single point, 4 runs (28 atoms, 6 k-points, spin-polarised): 28 to 53 s each on 4 vCPUs (AMD EPYC), summing to 2.7 min.", "PBEsol+U search for the lowest filling of the orbitals (28 atoms, 6 k-points, spin-polarised, light settings): 12 min on 4 vCPUs (AMD EPYC).", "HSE06 single point, 3 runs (spin-polarised, cell with vacuum): from 4.0 min (28 atoms, 14 k-points) to 22 min (56 atoms, 7 k-points) on 16 vCPUs (Intel Xeon), summing to 32 min.", "HSE06 single point (84 atoms, 7 k-points, spin-polarised, cell with vacuum): 53 min on 32 vCPUs (Intel Xeon).", "HSE06 single point, with its SCF unconverged, 2 runs (84 atoms, 7 k-points, spin-polarised, cell with vacuum): 72 min to 1.7 h each on 32 vCPUs (Intel Xeon).", "Together these used 336 vCPU-hours.", "These runs were for 6 cuts of its faces together."]}}